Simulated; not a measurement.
{"formula": "RbPuO3", "space_group": "Pm-3m", "property": "a calculation that gave no result", "of": {"calculation": "an absorption spectrum", "settings": {"gap": "HSE06", "wavelength": 589, "thickness": 500}}, "method": {"name": "an absorption spectrum, for the crystal as relaxed in r²SCAN", "program": "dft"}, "notes": ["The remaining notes are on the crystal's structure and ground state.", "A partly filled 5f shell has several states in r²SCAN, and a calculation can end in one that is up to 0.1 eV per atom above the lowest, with another gap and another ranking of the magnetic orders.", "With moments on an open 5f shell, the gap in r²SCAN was typically one to two thirds of HSE06's in our tests, both without spin–orbit coupling, which may narrow them.", "r²SCAN can choose the wrong magnetic order, or give one to a crystal that really has none."], "caution": "The crystal's structure or ground state is in some doubt; see the notes after the results.", "structure": {"cell": {"a": 4.288}, "sites": [["Rb", "1a", 0, 0, 0], ["Pu", "1b", 0.5, 0.5, 0.5], ["O", "3c", 0, 0.5, 0.5]], "relaxed_in": "r²SCAN", "starting_structure": "a calculated one from the Materials Project"}, "ground_state": {"method": "r²SCAN", "program": "dft", "energy_above_hull_meV_per_atom": 41, "magnetic_order": "antiferromagnetic"}, "notes_on_the_results": {"notes": ["The electrons settled in another state when the spectrum was calculated.", "The remaining notes are on the crystal's structure and ground state.", "The ground state's moments on plutonium are the spins alone, without the orbital moments that spin–orbit coupling brings. The real moments on plutonium, and their order, may be quite different, or they may vanish."]}, "run_times": {"this_calculation": ["r²SCAN single point with independent-particle optics, 2 runs (10 atoms, 8×8×8 k-mesh, spin-polarised): 45 s (1 k-point for the optics, 38 empty bands) and 1.8 min (58 empty bands, k·p interpolation between the k-points) on 16 vCPUs (Intel Xeon)."]}}